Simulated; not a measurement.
{"formula": "RbNiCrF6", "space_group": "P312", "property": "magnetic ground state among collinear orders", "method": {"name": "r²SCAN+U (U = 2.4 eV on Ni and 1 eV on Cr)", "program": "dft", "known_error": "On oxides and halides with a U in our tests, it told rightly whether a magnet has a net moment or is an antiferromagnet in 158 of 184, missed measured ordered moments by 0.3 μB on average, and gave an order to 10 of 11 that really have none. Its competing phases and elements may have used any of our builds. Put on one zero, their energies agreed within 0.13 meV per atom in nine of ten, but about one magnetic run in fifty ended in another state."}, "notes": ["The moments are spins alone, and a site's is that within a sphere whose radius is about 0.4 of its atom's shortest bond.", "In our tests on five chlorides and bromides, the gap in r²SCAN with a U was up to 1.5 eV too narrow. We have tested no fluoride, whose gap may be several eV too narrow."], "caution": "Some of these results are doubtful; see the notes after them.", "values": {"magnetic_order": "ferrimagnetic", "kind_of_order_is_decided_in_this_method": false, "net_moment_μB_per_formula_unit": 1.0, "magnetisation_T": 0.08, "site_moments_μB": {"Ni": -1.75, "Cr": 2.42}, "list_of_orders": [{"order": "the ground state's order (spins opposed in all of the Cr–Ni pairs at 3.02 Å and none of the Ni–Ni pairs at 6.15 Å)", "energy_meV_per_magnetic_atom": -0.1}, {"order": "spins opposed in all of the Cr–Ni pairs at 3.02 Å and all of the Ni–Ni pairs at 6.15 Å", "energy_meV_per_magnetic_atom": -0.1}, {"order": "spins opposed in 2/3 of the Cr–Ni pairs at 3.02 Å and none of the Ni–Ni pairs at 6.15 Å", "energy_meV_per_magnetic_atom": -0.1}, {"order": "parallel spins", "energy_meV_per_magnetic_atom": 0}]}, "structure": {"cell": {"a": 5.225, "c": 6.148}, "sites": [["Rb", "1a", 0, 0, 0], ["Ni", "1d", "1/3", "2/3", 0.5], ["Cr", "1f", "2/3", "1/3", 0.5], ["F", "6l", 0.3782, 0.0137, 0.3258]], "relaxed_in": "r²SCAN+U (U = 2.4 eV on Ni and 1 eV on Cr)", "starting_structure": "a calculated one from the Alexandria database"}, "ground_state": {"method": "r²SCAN+U", "program": "dft", "energy_above_hull_meV_per_atom": 17}, "notes_on_the_results": {"notes": ["By their coarse meshes of k-points, the list's energies can be several meV off.", "The lowest orders that were compared lie within 1 meV per magnetic atom of each other, so in this method the crystal would order only below about 10 K, if at all, unless other pairs of spins couple more strongly.", "The crystal lies 17 meV per atom above another structure of this formula, one from the Materials Project in space group Imma.", "The magnetic order is undecided, since the lowest states are too close to rank with confidence. One of them has opposed spins and no net moment, and the values are for another. Spins are opposed in all of the Cr–Ni pairs at 3.02 Å.", "This is the lowest state found from nine collinear starts. The list's distances and energies, per Ni or Cr atom, are from rougher runs with fewer k-points, on the structure relaxed from parallel spins. With the full k-points, and relaxed only where that promised a gain, this state lies 0.1 meV per Ni or Cr atom below parallel spins. Relaxing this order promised next to no gain, so its structure is the one to which the parallel start relaxed. In the rougher runs, an opposed order at −0.1 meV per Ni or Cr atom has a gap in r²SCAN+U that is 0.06 eV narrower than parallel spins'. The list leaves out further states, from −0.1 up."]}}